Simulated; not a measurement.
{"formula": "SrPa2Se6", "space_group": "P-31m", "property": "spin–orbit splittings at the band edges", "method": {"name": "r²SCAN with spin–orbit coupling", "program": "dft", "known_error": "In our tests on 11 semiconductors with no atom heavier than tellurium, r²SCAN's split-off energies were typically 5% under the measured ones (in Carrier and Wei, arXiv:cond-mat/0403409), while its gaps are usually too narrow, and its spin splittings have had only one test against measurement (Sakano et al., arXiv:1205.3005)."}, "notes": ["The bands, and so the gap, were made self-consistent with spin–orbit coupling, with no atom moved.", "The crystal has an inversion, which with time reversal keeps every level twofold, so no band's spins are split.", "Coordinates of k are in the reciprocal axes of the conventional cell.", "The remaining notes are on the crystal's structure and ground state.", "Few compounds of Pa have been made, so a missing competing phase is likelier than usual.", "The gap in r²SCAN+rVV10 is typically 20 to 30% too narrow, by our tests.", "With spin–orbit coupling a gap in r²SCAN+rVV10 is usually too narrow, so it needn't be nearer the real one than the gap without."], "values": {"r²SCAN_gap_without_the_coupling_eV": 1.68, "r²SCAN_gap_with_the_coupling_eV": 1.47, "valence_top_at": "A", "conduction_bottom_at": "near k = (0.12, 0.08, 0.5)", "valence_spin_splitting_meV": 0, "valence_spin_splitting_coefficient_α_eV_Å": 0, "conduction_spin_splitting_meV": 0, "conduction_spin_splitting_coefficient_α_eV_Å": 0}, "structure": {"cell": {"a": 7.214, "c": 6.399}, "sites": [["Sr", "1a", 0, 0, 0], ["Pa", "2d", "1/3", "2/3", 0.5], ["Se", "6k", 0.3681, 0, 0.258]], "relaxed_in": "r²SCAN+rVV10", "starting_structure": "a calculated one from the Alexandria database"}, "ground_state": {"method": "r²SCAN+rVV10", "program": "dft", "energy_above_hull_meV_per_atom": 25, "magnetic_order": "none"}, "notes_on_the_results": {"notes": ["Without the coupling, neither edge is a threefold level that lies clear of the other bands, so no split-off energy is given."]}, "run_times": {"this_property": ["r²SCAN single point, 2 runs (9 atoms): 9 s (4×4×4 k-mesh) and 11 s (150 k-points) on 4 vCPUs (AMD EPYC).", "r²SCAN single point with band energies, 2 runs (9 atoms, 4×4×4 k-mesh): 10 s (bands at 11 k-points) and 18 s (bands at 48 k-points) on 4 vCPUs (AMD EPYC).", "r²SCAN+SOC single point with band energies (9 atoms, 4×4×4 k-mesh, with a search for the band edges over many further k-points): 11 s on 16 vCPUs (AMD EPYC).", "Together these used 6.1 vCPU-minutes."]}}